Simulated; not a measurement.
{"step": "Al(Me-amd)(CH3)2* → Al(CH3)2* + Me-amd*", "abbreviations": {"Me-amd": "N,N'-dimethylacetamidinate, C4H9N2"}, "face": "RuAl(100)", "about": "Part of a network of reactions for the thermal atomic layer deposition of RuAl on itself. The slab was cut from the crystal at rev-vdW-DF2's lattice (a = 2.993 Å), and is 8.8 Å thick, with its lowest 57% of atoms held and Al outermost. In rev-vdW-DF2 it had the lowest surface energy of 8 endings of 5 low-index faces that aren't polar, each in its smallest cell, at chemical potentials midway between those of the film's equilibria with its two neighbouring solids. In rev-vdW-DF2's tests of this slab with Cl, CO and an adatom, a finer k-mesh than the energies' moved an energy of adsorption by up to 0.02 eV (0.9%), a wider cell (where the site was the same) by 0.02 eV (0.9%), and more held layers by 0.02 eV (1.2%), where the percentages are of those energies' mean size.", "method": "Plane-wave PAW DFT in our DFT code. rev-vdW-DF2 made the structures and vibrations, from starts that learned potentials proposed, and r²SCAN+rVV10, optB88-vdW and RPBE are single points on those structures. optB88-vdW is close kin to rev-vdW-DF2, so their agreement shows little, and RPBE has no dispersion, so it binds large fragments too weakly. A star marks what is adsorbed. Each fragment is alone in its cell on a clean face, where a film that grows is crowded and rough. Energies are electronic, with no zero-point energy unless they say so. The slab is Al48Ru36, with its lowest 48 atoms held, in a cell of 1.07 nm² by 27.5 Å, with a dipole correction. Its k-mesh is 2×2 shifted for structures and 3×3 for energies, which are extrapolated from a Gaussian smearing of 0.2 eV. Each energy had a search for lower electronic states. rev-vdW-DF2's also tested for a magnet, and the other methods have spin only where it found one. Wavenumbers are with the slab held still, so by the reduced mass the stretch of a bond to one of its atoms is too low, by up to about half where that atom is much the lighter. Reactants and products are each at their lowest found, and apart, from runs that aren't among those timed here. Free molecules and solids were relaxed in rev-vdW-DF2 too, in cells and meshes of their own, and each method has one cutoff for them and the slab. Atoms count as bonded within 1.22 times the sum of their covalent radii plus 0.1 Å, and hollows of different stacking aren't told apart.", "search": "The learned potential PET-MAD began 32 scans, and refined the lowest, which it also tried at 24 other places. Another learned potential climbed from 32 copies of the lowest tops. DFT tried 4 of the lowest paths, and a lower one may exist. Moves between sites and conformers are taken to be faster than the step. One calculator jumped between all these structures, which is the likely cause of any warning on its trajectory's energy.", "known_errors": ["Against 15 barriers of small molecules on Ru, Rh, Ir and NiAl, derived from measurements (three are those of functionals that match molecular beams, one of them RPBE), the mean absolute error was 0.41 eV (46% of the mean size) in rev-vdW-DF2, 0.50 (55%) in r²SCAN+rVV10, 0.35 (39%) in optB88-vdW and 0.16 (18%) in RPBE. On average rev-vdW-DF2 put the 7 from the gas 0.56 eV (77%) too low, the 5 splittings on the surface 0.29 eV (31%) too low and the 3 recombinations 0.28 eV (22%) too high. In rev-vdW-DF2, 29 differences between them of over 0.2 eV (0.87 on average) were 58% off, and 86% had the right sign. So rev-vdW-DF2 missed our pass mark (0.2 eV and 25%, with differences under 50% off and 85% right in sign). RPBE met it. Trends between faces are barely tested. No measured case had a halogen, a precursor or a large ligand, or was on Mo or a silicide.", "In all 26 whole reactions that were checked against tabulated enthalpies (of metal halides, carbonyls and RuO₄), all four methods put the way from the gaseous precursor to the film too far uphill, by a mean 1.6 to 1.9 eV a molecule (47% to 57% of the mean size). Their spread doesn't show this error, and how it's shared among the steps is unknown.", "A random 162 steps were searched again on PET-MAD alone, about three times as hard and from another seed. In rev-vdW-DF2 its top was over 0.1 eV lower (about 14% of a typical barrier) in 24, and that much higher in 11. Only 10 of the lower ones were converged saddles that lead to the products, and those were at most 0.5 eV lower.", "As a test of the program alone, VASP made r²SCAN+rVV10 single points on the same structures for 1099 steps of smaller fragments without spin. Its barriers differed from our DFT code's by a mean 0.004 eV (0.6% of their mean size), and by at most 0.03."], "outcome": "The top is a saddle that was converged on DFT's forces, with a negative curvature along its mode. DFT relaxations from its two sides gave the structures before and after it. Those could stop at 0.05 eV/Å, so either may be a shelf and no true minimum.", "top_above_the_reactants_eV": {"rev-vdW-DF2": 0.8, "r²SCAN+rVV10": 0.75, "optB88-vdW": 0.78, "RPBE": 0.42, "range": "0.38 eV, 55% of their mean size (0.05 eV without RPBE)"}, "top_above_the_free_molecule_eV": {"rev-vdW-DF2": -1.08, "r²SCAN+rVV10": -1.15, "optB88-vdW": -1.16, "RPBE": 0.45, "range": "1.61 eV, 168% of their mean size (0.08 eV without RPBE)", "signs": "differ, but only by RPBE's"}, "reaction_energy_eV": {"rev-vdW-DF2": 0.22, "r²SCAN+rVV10": 0.2, "optB88-vdW": 0.23, "RPBE": -0.42, "range": "0.65 eV, 243% of their mean size (0.03 eV without RPBE)", "signs": "differ, but only by RPBE's"}, "rates": {"about": "By transition-state theory, at kT/h over the highest in free energy of the top and the two sides, with no tunnelling, diffusion or count of equivalent paths. Where two fragments meet, a constant is per site, and is to be multiplied by both coverages. The adsorbate's atoms vibrate harmonically on a rigid slab, with imaginary modes and those under 50 cm⁻¹ raised to that, which understates the entropy of what is loosely bound.", "°C": [200, 300, 400], "forward": {"rev-vdW-DF2_zero_point_change_to_the_top_eV": 0.01, "rev-vdW-DF2_prefactor_over_the_top_at_300_°C_per_s": "4.6e+14", "log10_rate_constant_per_s": {"rev-vdW-DF2": [5.9, 7.5, 8.6], "r²SCAN+rVV10": [6.4, 7.9, 9.0], "optB88-vdW": [6.1, 7.7, 8.8], "RPBE": [10.0, 10.9, 11.5], "range": [4.1, 3.4, 2.9], "range_without_RPBE": [0.5, 0.4, 0.4]}}, "backward": {"rev-vdW-DF2_zero_point_change_to_the_top_eV": 0.0, "rev-vdW-DF2_prefactor_over_the_top_at_300_°C_per_s": "1.1e+12", "log10_rate_constant_per_s": {"rev-vdW-DF2": [5.9, 7.0, 7.7], "r²SCAN+rVV10": [6.2, 7.2, 7.9], "optB88-vdW": [6.1, 7.2, 7.9], "RPBE": [3.1, 4.7, 5.8], "range": [3.1, 2.5, 2.1], "range_without_RPBE": [0.3, 0.2, 0.2]}}, "from_the_gas": {"about": "Of an ideal gas that is trapped at every collision, and then either leaves or takes this step, on 15 sites a nm².", "collisions_per_site_and_s_at_10_Pa": [6800.0, 6200.0, 5700.0], "log10_chance_per_collision": {"rev-vdW-DF2": [0.0, 0.0, -0.3], "r²SCAN+rVV10": [0.0, 0.0, -0.1], "optB88-vdW": [0.0, 0.0, -0.1], "RPBE": [-13.2, -12.2, -11.5], "range": [13.2, 12.2, 11.4], "range_without_RPBE": [0.0, 0.0, 0.2]}}}, "in_rev-vdW-DF2": {"apart": {"Al(Me-amd)(CH3)2*": "Al to 4 Al and 1 Ru; C to 1 Al (×2); N to 1 Al; N to 2 Al", "Al(CH3)2*": "Al to 4 Al and 1 Ru; C to 1 Al", "Me-amd*": "N to 1 Al (×2)"}, "along_the_path": {"before": {"eV_against_the_top_on_the_structures_mesh": -0.7, "parting_Al1–N20_Å": 2.17, "bonded": "Al to 4 Al and 1 Ru; C to 1 Al; N to 1 Al (×2)"}, "top": {"eV_against_the_top_on_the_structures_mesh": 0.0, "parting_Al1–N20_Å": 3.81, "bonded": "Al to 2 Al and 2 Ru; N to 1 Al (×2)"}, "after": {"eV_against_the_top_on_the_structures_mesh": -0.59, "parting_Al1–N20_Å": 4.88, "bonded": "Al to 4 Al and 1 Ru; C to 1 Al; N to 1 Al (×2)"}}, "at_the_top": {"bonds_to_the_slab_Å": {"Al1–Al(s)": [2.46, 2.48], "Al1–Ru(s)": [2.96, 2.96], "N14–Al(s)": [1.97], "N20–Al(s)": [1.97]}, "own_bonds_Å": {"Al1–C2": 2.01, "Al1–C6": 2.02, "C10–N14": 1.47, "N14–C15": 1.34, "C15–C16": 1.51, "C15–N20": 1.34, "N20–C21": 1.46}, "bader_charge_e": -0.84, "bader_charges_e": {"Al1": 1.67, "C2": -0.71, "C6": -0.71, "C10": 0.32, "N14": -1.34, "C15": 1.01, "C16": 0.01, "N20": -1.34, "C21": 0.33}, "work_function_eV": {"clean": 3.36, "with_it": 2.74}, "d_band_centre_of_the_bonded_atoms_when_clean_eV": -1.24, "largest_move_of_a_slab_atom_Å": 0.36, "wavenumbers_cm-1": "76i 63 67 79 87 100 110 116 127 143 155 162 203 213 219 228 235 244 253 305 365 449 523 537 560 570 603 625 626 633 705 821 973 1003 1027 1075 1087 1102 1137 1139 1160 1170 1344 1366 1375 1378 1383 1388 1390 1411 1412 1431 1438 1446 1447 1466 1506 2890 2896 2903 2907 2944 2945 2956 2962 2974 2975 2977 2980 2984 3028 3065", "structure_Å": "Al1 0.00 0.00 1.64; C2 1.38 -0.78 2.88; H3 2.19 -1.41 2.49; H4 0.82 -1.39 3.62; H5 1.85 0.06 3.40; C6 -1.42 0.83 2.80; H7 -0.87 1.37 3.59; H8 -1.97 0.00 3.28; H9 -2.18 1.53 2.41; C10 -2.99 5.27 2.93; H11 -2.83 6.26 3.38; H12 -3.86 5.33 2.26; H13 -3.24 4.55 3.72; N14 -1.84 4.82 2.13; C15 -0.76 4.37 2.79; C16 -0.69 4.57 4.29; H17 0.34 4.76 4.62; H18 -1.03 3.66 4.82; H19 -1.31 5.41 4.62; N20 0.25 3.76 2.17; C21 1.39 3.32 2.98; H22 1.08 2.69 3.83; H23 2.06 2.73 2.35; H24 1.98 4.16 3.37; Ru(s) -0.77 -1.15 -0.98; Ru(s) 0.83 1.26 -0.90; Al(s) -1.47 1.07 -0.02; Al(s) 1.54 -0.97 -0.04; Al(s) -2.00 4.99 0.18; Al(s) 0.40 3.44 0.23"}}, "notes": ["No barrier was sought between the gas and its adsorbed state."], "run_times": ["a search for a fragment's poses with the learned potential PET-MAD (108 atoms): 798 s on 16 vCPUs (AMD EPYC).", "a search for a step's saddles with the learned potential PET-MAD (108 atoms): 2,232 s on 16 vCPUs (Intel Xeon).", "rev-vdW-DF2 search for a saddle and its ends in our DFT code, with the learned potential PET-MAD choosing the steps, 2 runs (108 atoms): 547 to 946 s each on 16 vCPUs (AMD EPYC).", "rev-vdW-DF2 relaxation of a slab in our DFT code (84 atoms): 28 s on 16 vCPUs (AMD EPYC).", "rev-vdW-DF2 single point on a slab in our DFT code, with a search for lower electronic states, 3 runs (84 to 108 atoms): 16 to 366 s each on 16 vCPUs (AMD EPYC, Intel Xeon).", "r²SCAN+rVV10 single point on a slab in our DFT code, with a search for lower electronic states, 2 runs (84 to 108 atoms): 105 to 133 s each on 16 vCPUs (AMD EPYC).", "optB88-vdW single point on a slab in our DFT code, with a search for lower electronic states, 2 runs (84 to 108 atoms): 30 to 45 s each on 16 vCPUs (AMD EPYC).", "RPBE single point on a slab in our DFT code, with a search for lower electronic states, 2 runs (84 to 108 atoms): 25 to 52 s each on 16 vCPUs (AMD EPYC, Intel Xeon).", "searches for saddles and their ends with a learned potential, and not DFT (108 atoms): 11 s on one shared H100.", "rev-vdW-DF2 force constants of an adsorbate by finite differences in our DFT code, 4 runs (108 atoms): 560 to 747 s each on 16 vCPUs (AMD EPYC, Intel Xeon)."]}